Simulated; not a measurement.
{"formula": "Li2SiF6", "space_group": "P321", "property": "Seebeck coefficient against doping and temperature", "of": {"carriers": "holes"}, "method": {"name": "Boltzmann equation at a constant relaxation time, on HSE06's bands with spin–orbit coupling, as our own script fitted them to its levels and r²SCAN's", "program": "The DFT code and BoltzTraP2 26.3.1", "known_error": "In our only tests with gaps over 1 eV in r²SCAN, on three oxides and TiCoSb, whose gaps reach 2.2 eV, it fell short of all 14 measured coefficients, typically by a third."}, "notes": ["BoltzTraP2 interpolated the bands from 39 k-points that symmetry leaves distinct, and misses further points near the edges by about 2 meV.", "Each mass is that of one parabolic band with as many holes and the same conductivity or Seebeck coefficient.", "The values without an axis are for grains of all orientations side by side.", "While one sign of carrier conducts, the coefficient depends on how the relaxation time changes with energy, and not on its length. The second set of values has scattering in proportion to the density of states, which in doped crystals missed measurements by more, nearly always falling short, and sometimes had the wrong sign.", "Doping only moves the Fermi level in the static crystal's bands, which is crude at 10²¹ per cm³. Phonon drag and polarons are left out, and whether the crystal can be so doped or so heated isn't calculated.", "The remaining notes are on the crystal's structure and ground state.", "The gap of a halide in r²SCAN is typically 25 to 35% too narrow, by our tests."], "caution": "Some of these results are doubtful; see the notes after them.", "structure": {"cell": {"a": 8.164, "c": 4.505}, "sites": [["Li", "3e", 0.3681, 0, 0], ["Li", "3f", 0.7028, 0, 0.5], ["Si", "1a", 0, 0, 0], ["Si", "2d", "1/3", "2/3", 0.5114], ["F", "6g", 0.0943, 0.197, 0.7869], ["F", "6g", 0.1372, 0.5823, 0.7261], ["F", "6g", 0.2261, 0.4697, 0.2972]], "relaxed_in": "r²SCAN", "starting_structure": "a calculated one from the Materials Project"}, "values": {"net_doping_per_cm3": [1e+18, 1e+19, 1e+20, 1e+21], "seebeck_coefficient_microvolt_per_K": {"300 K": [836, 638, 440, 245], "600 K": [889, 690, 492, 293], "900 K": [918, 720, 521, 323]}, "seebeck_coefficient_with_scattering_by_density_of_states_microvolt_per_K": {"300 K": [733, 535, 338, 158], "600 K": [846, 648, 450, 255], "900 K": [908, 710, 512, 316]}, "seebeck_coefficient_by_axis_microvolt_per_K": {"a": {"300 K": [829, 630, 432, 237], "600 K": [882, 683, 485, 286], "900 K": [910, 712, 514, 315]}, "c": {"300 K": [852, 654, 456, 261], "600 K": [902, 703, 505, 306], "900 K": [931, 733, 535, 336]}}, "conductivity_over_relaxation_time_1e18_per_ohm_m_s": {"300 K": [0.0015, 0.015, 0.15, 1.4], "600 K": [0.00084, 0.0084, 0.084, 0.81], "900 K": [0.00058, 0.0058, 0.058, 0.56]}, "conductivity_over_relaxation_time_by_axis_1e18_per_ohm_m_s": {"a": {"300 K": [0.0016, 0.016, 0.15, 1.4], "600 K": [0.00082, 0.0082, 0.082, 0.79], "900 K": [0.00055, 0.0055, 0.055, 0.53]}, "c": {"300 K": [0.0014, 0.014, 0.14, 1.3], "600 K": [0.00087, 0.0087, 0.087, 0.85], "900 K": [0.00064, 0.0064, 0.064, 0.62]}}, "fermi_level_below_the_valence_band_top_eV": {"300 K": [-0.19, -0.13, -0.07, -0.01], "600 K": [-0.45, -0.33, -0.21, -0.09], "900 K": [-0.72, -0.54, -0.36, -0.18]}, "conductivity_mass_in_electron_masses": {"300 K": [19, 19, 19, 20], "600 K": [34, 34, 34, 35], "900 K": [49, 49, 49, 50]}, "seebeck_mass_in_electron_masses": {"300 K": [14, 14, 14, 14], "600 K": [11, 11, 11, 10], "900 K": [8.9, 8.9, 8.9, 8.8]}, "highest_power_factor_over_relaxation_time_1e10_W_per_m_K2_s": {"300 K": 8.4, "600 K": 6.9, "900 K": 5.8}, "doping_at_that_power_factor_per_cm3": {"300 K": 1e+21, "600 K": 1e+21, "900 K": 1e+21}, "seebeck_coefficient_at_that_power_factor_microvolt_per_K": {"300 K": 245, "600 K": 293, "900 K": 323}, "gap_of_these_bands_eV": 11.02}, "ground_state": {"method": "r²SCAN", "program": "dft", "energy_above_hull_meV_per_atom": 0, "magnetic_order": "none"}, "notes_on_the_results": {"notes": ["The holes are so heavy that they may hop rather than move in bands, which the calculation assumes.", "The bands are r²SCAN's, corrected by a fit to HSE06's own levels at 36 k-points. Near the edges the fit misses a point that is left out of it by about 2 meV, on average.", "The bands have a gap of 11.02 eV, against a gap of 9.58 eV in r²SCAN with spin–orbit coupling.", "Within 0.3 eV of their top, the valence bands have maxima at Γ (one valley), at Γ (one valley, shared by 2 bands, 0.02 eV lower), at Γ (one valley, 0.08 eV lower), at a point near k = (0, 0, 0.1) (2 valleys, 0.10 eV lower) and further off at other points. Here k is in the reciprocal axes of the conventional cell. Valleys with a barrier of under 15 meV between them count as one.", "The highest power factor is sought among the dopings of 10¹⁷ to 10²¹ per cm³ that give the coefficient the carriers' own sign, and leave the Fermi level within 0.5 eV of the gap. At 300, 600 and 900 K it is still rising at one of those limits."]}, "run_times": {"this_property": ["r²SCAN+SOC single point with band energies, 3 runs (27 atoms, 36 k-points): from 25 s (bands at 6 k-points) to 52 s (bands at 36 k-points) on 16 vCPUs (Intel Xeon), summing to 2.1 min.", "Gaussian-process model of a hybrid's correction to the bands, 3 runs: 1 s each on 4 vCPUs (AMD EPYC), summing to 3 s.", "HSE06+SOC single point with band energies, 2 runs (27 atoms, 16 k-points, light settings): 9.1 min (bands at 12 k-points) and 12 min (bands at 18 k-points) on 16 vCPUs (Intel Xeon).", "BoltzTraP2, band interpolation and Boltzmann transport (27 atoms, 48 bands, 39 irreducible k-points): 8 s on 4 vCPUs (AMD EPYC).", "BoltzTraP2, band interpolation and search for valleys (27 atoms, 48 bands, 39 irreducible k-points): 2 s on 4 vCPUs (AMD EPYC).", "Together these used 6.1 vCPU-hours."]}}